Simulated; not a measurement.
{"formula": "SrMg2Ga6", "space_group": "Immm", "property": "optical response and colour of a metal", "method": {"name": "r²SCAN", "program": "dft", "known_error": "In our tests on 21 metals, its reflectance near 633 nm missed the measured one by 4 percentage points in the median, but by 19 to 28 in copper, TiN and AuAl₂, and in an earlier test by 38 in VN."}, "notes": ["The spectrum is that of independent particles, without local fields or spin–orbit coupling. The free electrons' damping isn't calculated, but taken as 0.1 eV. The transitions between bands are smeared by 0.1 eV, and their lifetimes, which would smooth peaks and dips, are left out.", "A reflectance is a flat surface's at normal incidence, and the colour is that of its mirror reflection in daylight. They and ε are means over polarisations. The film is free-standing and has that mean ε, and the sunlight is AM1.5G. The sphere is far smaller than the wavelength, and a value for a range is a mean over photon energy.", "The lowest plasmon is taken as the first energy at which ε₁ rises through zero with an ε₂ under 2, or under 5 if that zero is sharp. The strongest peak of energy loss can lie far higher. Over 8 eV ε₁ often grazes zero, so the plasmon can be many eV wide, and another zero could have counted. Its energy hasn't been tested against measurement."], "values": {"unscreened_plasma_energy_of_free_electrons_eV": 4.25, "least_unscreened_plasma_energy_over_polarisations_eV": 3.2, "polarisation_of_plasmon_and_onset": "along a", "lowest_plasmon_eV": 13.05, "interband_onset_eV": null, "reflectance_percent": {"450 nm": 63, "550 nm": 63, "633 nm": 60, "650 nm": 59}, "permittivity_at_633_nm": {"ε1": 6.4, "ε2": 40}, "interband_ε2": {"0.5 eV": 36, "0.75 eV": 26, "1 eV": 16, "1.25 eV": 18, "1.5 eV": 25, "2 eV": 39, "3 eV": 20, "5 eV": 4.5}, "colour_CIELAB": {"L*": 83, "a*": -2, "b*": -1, "C*": 2}, "sunlight_absorbed_by_an_opaque_piece_percent": 41, "daylight_through_a_10_nm_film_percent": 12, "width_of_hyperbolic_range_eV": 0.0, "absorption_of_a_small_sphere_in_water_um2_per_um3": {"400 to 700 nm": 9.3, "700 to 1350 nm": 4.7}, "mean_interband_ε2_from_800_to_2500_nm": 23}, "structure": {"cell": {"a": 4.236, "b": 7.322, "c": 12.128}, "sites": [["Sr", "2a", 0, 0, 0], ["Mg", "4j", 0.5, 0, 0.3798], ["Ga", "4h", 0, 0.1703, 0.5], ["Ga", "8l", 0, 0.3058, 0.3075]], "relaxed_in": "r²SCAN", "starting_structure": "a calculated one from the Alexandria database"}, "ground_state": {"method": "r²SCAN", "program": "dft", "energy_above_hull_meV_per_atom": 44, "magnetic_order": "none"}, "notes_on_the_results": {"notes": ["The free electrons' plasma energy is 4.25 eV (5.1 along a, 3.2 along b and 4.2 along c). The plasmon is given for light polarised along a, where the crystal conducts best. That polarisation's ε₁ first rises through zero at 1.17 eV, but with an ε₂ of 12 that is too damped to count as a plasmon. The lowest zero that is sharp, or has little loss, is the plasmon at 13.05 eV.", "Up to 8 eV, the mean ε₂ of the transitions between bands has a local peak of 40 at 2.0 eV. For light polarised along a, the ε₂ of the transitions between bands is already over 1 at 0.3 eV, the lowest energy that is looked at, so no onset is given. A clear window, in which it stays under 1 just above the plasmon, is looked for only where the plasmon lies under 5 eV.", "At 633 nm, by axis, ε is 9.4 + 18i along a, −0.57 + 56i along b and 10 + 47i along c. Depending on the polarisation, it reflects 46% along a, 69% along b and 64% along c, a contrast of 22 points by the unrounded values.", "Between 0.5 and 5 eV, a small sphere of it in water absorbs with its most prominent peak at 1.12 eV, where its cross-section for each volume is 5.8 μm² per μm³ and ε is −2.7 + 11i for the polarisation that absorbs most. By 5 eV that cross-section has risen further, to 71. The sphere's plasmon needs ε₁ near −3.5 and a small ε₂.", "From 1.96 eV to 2.53 eV, ε₁ is negative for one polarisation and positive for another, and that is the widest of several such stretches. But to count as hyperbolic it has to be larger in size than ε₂ in both, and no such range is 0.05 eV wide. Within that stretch it comes nearest at 2.30 eV, where ε is 13 + 28i along a, −14 + 29i along b and −7.5 + 36i along c."]}, "run_times": {"this_property": ["r²SCAN single point with independent-particle optics (9 atoms, 300 k-points, 150-point k-mesh for the optics, 114 bands, k·p interpolation between the k-points): 85 s on 4 vCPUs (AMD EPYC)."]}}